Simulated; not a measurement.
{"subject": "Diffusion of one In adatom on Ta(110)", "series": ["Adatoms on Ta(110), in which the adatom changes", "In adatoms on metals' bcc (110) faces, in which the substrate's metal changes"], "substrate": "The cell has Ta₆₄ and one adatom, in 11.41 × 11.41 Å at 109°, and is 22.5 Å high. It was cut from the bcc crystal (a = 3.294 Å in r²SCAN+rVV10), with close-packed rows along x, and its lowest 32 atoms are held. The clean slab was relaxed in each semilocal method, also from one random shake, which found nothing lower by over 0.02 eV. No other reconstruction was tried, whatever the real face does.", "method": {"r²SCAN+rVV10": "Plane-wave PAW in the DFT code, with a cutoff of 450 eV (the middle of a smooth one), 3 × 3 k-points centred on Γ, Gaussian smearing of 0.15 eV extrapolated to zero, and a dipole correction. Sites and saddles were run without spin, unless a test of each found a lower magnetic state. Each site and saddle is converged to 0.03 eV/Å on DFT's own forces, and each saddle's DFT curvature along its path is negative or nearly zero, unless a doubt says otherwise. Forces had an SCF tolerance of 1e-6 eV an atom, which is looser than the default. Each energy had the default, and the program's search for lower electronic states.", "PBEsol": "Converged in the same way at its own lattice constant (-0.4%), with a cutoff of 420 eV. Its points began at r²SCAN+rVV10's, and it had no search of its own for other sites or paths.", "RPBE": "Converged in the same way at its own lattice constant (+1.4%), with a cutoff of 420 eV. Its points began at r²SCAN+rVV10's, and it had no search of its own for other sites or paths.", "search": "The learned potential PET-MAD-S v1.6.0 and then PET-OMAD-S v1.0.0, corrected to this case's 18 r²SCAN+rVV10 points, proposed the structures. From 6 unlike places it found 1 site and traced 2 paths between sites, and 6 exchanges with one surface atom, of which DFT followed the lowest if it came within about 0.6 eV of the hops. Every energy here is DFT's, but which sites a saddle joins, and the stability of each point in other directions, rest on that corrected potential. An exchange that DFT didn't follow can still end far below the adatom's lowest site.", "left_out": "The energies have no zero-point or thermal part, and no spin–orbit coupling. The cell is neutral, and the surface has no defects but those named."}, "known_errors": ["Against 87 measured barriers on flat faces, mostly of metals, r²SCAN+rVV10's median error is 26% (0.08 eV), more often too high than too low, which misses our mark of 20%. Between cases that share an adatom or a substrate and differ by over 0.1 eV, it has the right order in 169 of 186 pairs, with a mean error of 47% of the mean difference. The measurements have errors too, and those of different laboratories sometimes differ severalfold. On the 67 that all three have, the median errors are 25% in r²SCAN+rVV10, 26% in PBEsol and 19% in RPBE.", "Against 26 measured adsorption energies of metal atoms, nearly all on metals, r²SCAN+rVV10's median error is 26% (0.53 eV; always guessing the measured median gives 15%), and it binds too strongly in 21. That misses our mark of 10%.", "A harder search from other starts, begun on another potential, was made for 24 random cases of this sort. It changed none of 31 barriers by over 0.03 eV, and 2 more had a value in only one of the searches. Rearranged structures are only met by chance, and it met one over 0.1 eV below the usual search's lowest in 1 of those cases. In one its lowest site was 1.6 eV (20%) higher.", "In 15 random cases on flat metals, two more layers with a finer k-mesh and more vacuum changed barriers by a mean of 0.01 eV (2% of their mean size) and at most 0.03 eV, and adsorption energies by a mean of 0.04 eV (1% or less of their mean size) and at most 0.14 eV. In 1 case the larger cell gave no barrier. In one more the two cells' lowest sites were unlike structures, 2.8 eV apart.", "In 11 random cases on flat metals, a wider cell changed barriers by a mean of 0.01 eV (3% of their mean size) and at most 0.07 eV, and adsorption energies by a mean of 0.04 eV (1% of their mean size) and at most 0.11 eV. In one more the two cells' lowest sites were unlike structures, 1.1 eV apart."], "meanings": "An adsorption energy is from the clean slab and the free atom, and is negative where the atom binds. A barrier for hopping is the highest saddle on the lowest route that was found from the adatom's lowest site to a copy of it, less that site's energy. A structure counts as rearranged, and not as a site, if an atom of the slab has left its place, or if the adatom lies over 2 Å below where it would touch the slab from above (by covalent radii).", "energies_eV": {"barrier for hopping, in the easiest direction": {"r²SCAN+rVV10": 0.14, "PBEsol": 0.137, "RPBE": 0.054}, "adsorption energy": {"r²SCAN+rVV10": -3.226, "PBEsol": -3.138, "RPBE": -2.441}}, "agreement_between_methods": ["The barrier for hopping spans 0.086 eV among these 3 methods, or 78% of their mean size.", "The adsorption energy spans 0.785 eV among these 3 methods, or 27% of their mean size.", "They agree on the sign of each energy that more than one of them gives."], "rates_per_second": {"about": "At 25, 100, 250 and 400 °C, for crossing one copy of that saddle from the site that its barrier counts from, by transition-state theory with no tunnelling or recrossing. Every method takes r²SCAN+rVV10's prefactors, which treat the adatom alone, on a held slab, as a quantum harmonic oscillator. The prefactors haven't been checked against measurements, and an error of 0.1 eV in a barrier changes a rate 49-fold at 25 °C and 5.6-fold at 400 °C.", "hopping, in the easiest direction": {"prefactor": "1.8e12, 1.8e12, 1.7e12, 1.7e12 (from vibrations of 0.9, 2.2 and 3.3 THz at the site, and 1.3 and 3.0 THz across the saddle)", "note": "The barrier is under 3 kT from 25 °C in RPBE, and from 400 °C in r²SCAN+rVV10 and PBEsol. The motion is then no longer by separate hops, and the rate is only a scale.", "r²SCAN+rVV10": "7.5e9, 2.3e10, 7.8e10, 1.6e11", "PBEsol": "8.5e9, 2.5e10, 8.4e10, 1.6e11", "RPBE": "2.1e11, 3.3e11, 5.3e11, 6.9e11", "fastest_over_slowest": "28, 15, 6.7, 4.4"}}, "routes_in_r²SCAN+rVV10": {"barrier for hopping, in the easiest direction": "Routes of this height span the whole plane. On the corrected potential one of them has 1 move, of 2.9 Å, and advances by (-2.9, 0.0) Å."}, "sites_and_saddles_in_r²SCAN+rVV10": {"lowest site": {"place": "a long bridge (the lattice's own site)", "nearest_neighbours_A": "1 Ta at 2.83, 1 Ta at 2.84, 2 Ta at 3.18", "height_over_the_clean_slab's_outermost_atom_A": 2.23, "most_displaced_atom_of_the_slab": "Ta, by 0.09 Å", "adatom's_Bader_charge_e": -0.12, "adatom's_Hirshfeld_moment_muB": 0.0, "change_in_the_work_function_eV": -0.3, "atoms_around_the_adatom_A": "In 0.00 0.00 0.00; Ta -1.00 -1.42 -2.24; Ta 1.00 1.42 -2.24; Ta -1.89 1.33 -2.18; Ta 1.89 -1.34 -2.18; Ta 0.00 0.00 -4.43"}, "saddle of the hop": {"energy_over_the_lowest_site_eV": 0.14, "place": "a short bridge", "nearest_neighbours_A": "2 Ta at 2.88", "height_over_the_clean_slab's_outermost_atom_A": 2.43, "most_displaced_atom_of_the_slab": "Ta, by 0.09 Å", "adatom's_Bader_charge_e": 0.0, "adatom's_Hirshfeld_moment_muB": 0.2, "cell's_moment_muB": 0.62, "change_in_the_work_function_eV": -0.31, "adatom's_rough_share_of_the_motion_along_the_path": 0.97, "atoms_around_the_adatom_A": "In 0.00 0.00 0.00; Ta -0.52 1.37 -2.47; Ta 0.53 -1.38 -2.47; Ta 2.35 1.29 -2.36; Ta -2.35 -1.30 -2.36; Ta -3.37 1.35 -2.39; Ta 3.38 -1.35 -2.39"}}, "clean_surface": {"work_function_eV": {"r²SCAN+rVV10": 4.99, "PBEsol": 4.88, "RPBE": 4.65}, "top_layer's_d_band_centre_from_the_Fermi_level_eV": {"r²SCAN+rVV10": {"Ta": 1.23}}}, "free_atom": {"moment_muB": {"r²SCAN+rVV10": 1.0, "PBEsol": 1.0, "RPBE": 1.0}}, "run_times": ["r²SCAN+rVV10 relaxation of a bulk metal in the DFT code (1 atoms): 12 s on 8 vCPUs (AMD EPYC).", "r²SCAN+rVV10 relaxation of a clean slab (64 atoms): 846 s on 16 vCPUs (AMD EPYC).", "search for sites and paths on the learned potential PET-MAD-S v1.6.0 (65 atoms): 271 s on 8 vCPUs (AMD EPYC).", "r²SCAN+rVV10 single points that steer the search in the DFT code, 3 runs (65 atoms): 84 to 832 s each on 16 vCPUs (AMD EPYC, Intel Xeon).", "search for sites and paths on the learned potential PET-OMAD-S v1.0.0, corrected to the DFT points so far, 2 runs (65 atoms): 127 to 226 s each on 8 vCPUs (AMD EPYC, Intel Xeon).", "r²SCAN+rVV10 points that settle a minimum, and its search for lower states, in the DFT code (65 atoms): 1,436 s on 16 vCPUs (Intel Xeon).", "r²SCAN+rVV10 points that settle a saddle, and its search for lower states, in the DFT code, 2 runs (65 atoms): 284 to 2,387 s each on 16 vCPUs (AMD EPYC, Intel Xeon).", "r²SCAN+rVV10 single point of a clean slab, with the search for lower states, in the DFT code (64 atoms): 767 s on 16 vCPUs (AMD EPYC).", "r²SCAN+rVV10 states of a free atom in the DFT code (1 atoms): 169 s on 8 vCPUs (AMD EPYC).", "r²SCAN+rVV10 single points for the adatom's vibrations in the DFT code, 2 runs (65 atoms): 591 to 1,662 s each on 16 vCPUs (AMD EPYC).", "PBEsol relaxation of a bulk metal in the DFT code (1 atoms): 8 s on 8 vCPUs (AMD EPYC).", "PBEsol relaxation of a clean slab, 2 runs (64 atoms): 30 to 420 s each on 16 vCPUs (AMD EPYC).", "PBEsol single point of a clean slab, with the search for lower states, in the DFT code (64 atoms): 391 s on 16 vCPUs (AMD EPYC).", "PBEsol states of a free atom in the DFT code (1 atoms): 49 s on 8 vCPUs (AMD EPYC).", "PBEsol points that settle a minimum, and its search for lower states, in the DFT code (65 atoms): 1,538 s on 16 vCPUs (Intel Xeon).", "PBEsol points that settle a saddle, and its search for lower states, in the DFT code (65 atoms): 639 s on 16 vCPUs (AMD EPYC).", "RPBE relaxation of a bulk metal in the DFT code (1 atoms): 9 s on 8 vCPUs (AMD EPYC).", "RPBE relaxation of a clean slab, 2 runs (64 atoms): 38 to 529 s each on 16 vCPUs (AMD EPYC).", "RPBE single point of a clean slab, with the search for lower states, in the DFT code (64 atoms): 413 s on 16 vCPUs (AMD EPYC).", "RPBE states of a free atom in the DFT code (1 atoms): 86 s on 8 vCPUs (AMD EPYC).", "RPBE points that settle a minimum, and its search for lower states, in the DFT code (65 atoms): 662 s on 16 vCPUs (Intel Xeon).", "RPBE points that settle a saddle, and its search for lower states, in the DFT code (65 atoms): 617 s on 16 vCPUs (AMD EPYC)."]}